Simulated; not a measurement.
{"material": "amorphous SiO₂/largely crystalline HfO₂ with an oxide layer of 75% Y and 25% Mg", "family": "dipole layers between amorphous silica and largely crystalline hafnia", "design": {"dopant": "Mg", "codopant": "Y", "share": 75}, "added_cations_1e14_per_cm2": {"Mg": 1.81, "Y": 5.44}, "method": "Learned potentials made this structure. NEP89 quenched the two films, and PET-MAD relaxed them, and then, with every mass set to 25 u, melted the middle of the stack at 5000 K, held it at 3200 K for 4.5 ps, cooled it to 1400 K in 9 ps and then to 100 K, and relaxed it. r²SCAN at 500 eV (PAW, Γ point, dipole correction) then relaxed it for up to 12 steps, towards 0.12 eV/Å. Atoms tagged 0 stayed where the potentials put them, and those tagged 2 moved as one body. The undoped stacks' and crystalline oxides' values were calculated beforehand in the DFT code, with the same PAW files. A threshold shift is the vacuum step of a blank, which is the same stack with a layer of HfO₂, less this stack's.", "check_against_measurements": "This method missed its check: for six elements, differences between mean shifts were 0.32 V off, where 0.25 was allowed and predicting no change gives 0.44. That supports a large change's direction, and not its size. The other quantities are unchecked. Measured with Y alone, in other stacks: −0.14 V for 0.1 nm of its oxide, and −0.22 V for 0.7 nm (Zheng et al., IEEE Transactions on Electron Devices, 2022).", "limits": "There is no silicon channel, gate metal or fixed charge, and the layer was put at the interface by hand. The potentials have no explicit long-range electrostatics. PET-MAD's energies favour large dipoles more than r²SCAN's do, so it probably exaggerates differences between layers. The slab's free faces can set its gap. The melt's height is fixed by an assumed volume for each oxide, which the added thickness mostly repeats.", "note": "This is one small glass. Its step scatters from glass to glass by 0.6 to 1.2 V, depending on the layer, so only the mean of many is a prediction. A state's shares are as the DFT code divides it among the atoms, and another division would give other shares.", "zero_of_the_shifts": "The blank only adds HfO₂ to HfO₂, which should shift nothing, yet its vacuum step lies 0.26 ± 0.05 V from that of the stack with no layer, for an unknown cause. So the zero of these shifts is unsure by about that much, and those from the blank were mostly more negative than the measured ones.", "threshold_shift_of_all_cells_V": {"mean": -0.417, "standard_error": 0.074, "cells": 127, "mean_from_the_stack_with_no_layer": -0.151}, "r2SCAN": {"vacuum_step_hafnia_less_silica_eV": -1.825, "slab_gap_eV": 4.016, "highest_filled_state_shares": {"Si": 0.03, "O": 0.94, "Hf": 0.0, "Y": 0.02, "Mg": 0.0}, "lowest_empty_state_shares": {"Si": 0.0, "O": 0.39, "Hf": 0.61, "Y": 0.01, "Mg": 0.0}, "threshold_shift_V": -0.04, "largest_force_left_eV_per_angstrom": 0.106, "dopants": {"Mg": {"effective_coordination_number": 4.36, "oxygen_bond_angstrom": 2.033, "share_of_its_oxygens_on_Si": 0.78, "share_of_its_oxygens_on_Hf": 0.33}, "Y": {"effective_coordination_number": 5.33, "oxygen_bond_angstrom": 2.272, "share_of_its_oxygens_on_Si": 0.61, "share_of_its_oxygens_on_Hf": 0.54}}, "Si_O_Si_bridges": 37, "oxygens_on_one_Si": 22, "O_O_bonds": 0}, "structure_from_the_learned_potentials": {"cell_angstrom": [10.5, 10.5, 29.0], "elements": "Si O O O O Si O Si O O O O O O O O Si O O O O Si Si O Si Si Si Si O O O O O O O O O Si O O O Si Si O O O Si O Si Si Si Si O O Si O O O O O O O Si Si O O Si Si O Si O O O O O O O Hf O O O O O O Hf Hf Hf Hf Hf Hf Hf O O Hf Hf Hf Hf Hf Hf Hf Hf Hf Hf O O O O O Hf O O O Hf O O Hf O O O O O O O O O O O O O Hf O O Hf O O O O O Hf O O O O O O Y Y Y O O Y O Mg Y O O O Y O O O Mg O", "tags": "0000011001100101111111111000100010000001101111100111010010010100111111102211121211121211122221211111122122122111212211122212221222112222111221121111111111111111111", "positions_angstrom": [[9.438, 1.567, 7.352], [3.667, 6.087, 7.511], [10.252, 8.343, 5.731], [7.912, 2.169, 7.504], [0.241, 3.894, 8.633], [2.022, 8.112, 13.459], [1.113, 1.922, 10.872], [0.986, 3.529, 7.259], [6.335, 0.138, 7.266], [9.372, 8.947, 12.936], [4.872, 5.717, 16.537], [3.45, 8.221, 9.034], [4.907, 9.695, 5.374], [10.349, 7.988, 10.523], [9.073, 8.654, 8.23], [1.72, 4.059, 12.562], [2.171, 5.397, 11.711], [5.767, 3.898, 10.696], [3.031, 0.789, 12.236], [4.553, 1.026, 14.45], [3.367, 8.825, 14.034], [6.958, 7.609, 11.95], [5.179, 5.421, 10.739], [1.432, 9.083, 12.277], [10.38, 5.101, 9.716], [6.342, 1.71, 7.621], [2.511, 9.424, 8.444], [1.383, 8.343, 5.935], [7.821, 6.951, 13.161], [2.467, 2.821, 7.382], [5.47, 8.047, 7.315], [5.261, 2.635, 6.805], [5.33, 6.275, 9.356], [9.355, 0.16, 6.571], [1.267, 4.969, 6.585], [10.402, 2.577, 6.496], [9.43, 6.233, 8.971], [3.481, 10.419, 5.786], [10.253, 1.352, 8.746], [1.313, 5.629, 10.346], [5.846, 6.427, 11.804], [2.72, 5.62, 6.265], [2.565, 1.151, 10.73], [3.668, 5.174, 11.2], [6.081, 1.795, 9.198], [6.367, 9.098, 12.291], [10.497, 1.562, 15.049], [7.583, 8.795, 5.986], [6.082, 9.27, 6.451], [5.385, 2.303, 10.551], [6.024, 1.685, 14.778], [9.086, 7.685, 9.542], [2.229, 6.995, 5.501], [9.901, 10.4, 10.966], [9.071, 9.065, 6.642], [2.196, 9.582, 5.216], [6.201, 1.602, 16.441], [1.453, 8.596, 7.541], [3.56, 4.339, 5.598], [7.773, 7.794, 10.503], [3.37, 10.364, 7.426], [9.549, 4.664, 10.995], [4.518, 7.212, 8.323], [3.714, 2.834, 6.285], [0.854, 7.997, 14.613], [8.944, 2.117, 11.15], [3.583, 4.68, 16.513], [10.434, 9.053, 11.72], [3.764, 2.131, 10.232], [10.144, 1.413, 10.357], [2.202, 10.393, 9.717], [3.457, 1.497, 5.355], [0.331, 9.803, 21.758], [3.835, 2.03, 21.966], [3.859, 0.751, 17.77], [6.964, 3.593, 17.974], [5.818, 9.222, 16.283], [7.334, 0.557, 23.346], [2.298, 5.758, 19.454], [7.33, 9.803, 21.759], [9.947, 5.433, 14.181], [7.66, 6.326, 18.468], [5.735, 8.621, 19.985], [5.582, 6.964, 23.777], [7.04, 4.83, 19.626], [3.833, 0.556, 23.345], [7.315, 9.874, 19.708], [9.271, 7.659, 18.214], [9.188, 7.364, 14.501], [2.082, 8.394, 22.242], [9.083, 3.148, 22.262], [9.081, 4.522, 23.731], [2.084, 1.707, 23.782], [0.158, 4.86, 16.014], [5.583, 8.394, 22.242], [1.952, 7.468, 18.456], [5.316, 2.057, 18.249], [7.613, 10.314, 16.412], [8.876, 2.708, 17.805], [3.824, 4.578, 19.734], [5.984, 7.368, 17.374], [7.332, 5.814, 23.356], [3.832, 5.814, 23.356], [7.523, 8.833, 17.922], [9.082, 6.963, 23.777], [5.581, 9.768, 23.709], [3.688, 8.249, 17.671], [2.08, 4.522, 23.731], [5.584, 3.146, 22.263], [8.804, 3.89, 16.183], [7.156, 6.815, 15.872], [8.922, 8.616, 20.053], [0.332, 5.813, 23.355], [3.681, 3.724, 15.24], [3.83, 4.554, 21.777], [0.333, 0.557, 23.345], [0.542, 8.678, 17.678], [9.505, 1.263, 16.331], [2.226, 8.507, 20.049], [0.331, 4.555, 21.775], [5.582, 4.522, 23.73], [7.333, 4.556, 21.776], [5.313, 5.867, 19.274], [0.333, 2.032, 21.966], [9.085, 9.766, 23.71], [2.081, 6.963, 23.775], [2.189, 6.65, 12.761], [3.833, 7.278, 21.96], [0.331, 7.277, 21.958], [9.083, 8.393, 22.242], [2.133, 5.442, 16.651], [9.004, 3.656, 19.82], [2.084, 3.146, 22.262], [9.083, 1.706, 23.784], [7.332, 7.277, 21.959], [7.334, 2.032, 21.968], [2.116, 3.331, 20.158], [5.52, 3.345, 20.088], [0.534, 4.519, 19.649], [5.585, 1.706, 23.784], [2.084, 9.769, 23.71], [3.928, 3.688, 17.856], [9.784, 6.585, 16.467], [3.828, 9.802, 21.757], [8.985, 9.088, 15.696], [6.812, 4.683, 15.709], [2.698, 2.419, 13.861], [8.001, 0.406, 12.383], [0.722, 3.05, 14.956], [7.999, 0.849, 18.301], [3.952, 9.81, 19.516], [0.002, 6.378, 19.088], [4.716, 10.269, 12.701], [9.969, 3.66, 12.729], [5.878, 1.338, 11.776], [9.688, 1.503, 13.653], [1.307, 0.565, 15.183], [3.819, 9.881, 15.969], [5.71, 0.73, 19.645], [6.409, 3.133, 14.262], [0.22, 3.634, 17.848], [0.405, 9.432, 15.888], [7.142, 0.526, 14.452]]}, "structure_after_r2SCAN": {"cell_angstrom": [10.5, 10.5, 29.0], "elements": "Si O O O O Si O Si O O O O O O O O Si O O O O Si Si O Si Si Si Si O O O O O O O O O Si O O O Si Si O O O Si O Si Si Si Si O O Si O O O O O O O Si Si O O Si Si O Si O O O O O O O Hf O O O O O O Hf Hf Hf Hf Hf Hf Hf O O Hf Hf Hf Hf Hf Hf Hf Hf Hf Hf O O O O O Hf O O O Hf O O Hf O O O O O O O O O O O O O Hf O O Hf O O O O O Hf O O O O O O Y Y Y O O Y O Mg Y O O O Y O O O Mg O", "tags": "0000011001100101111111111000100010000001101111100111010010010100111111102211121211121211122221211111122122122111212211122212221222112222111221121111111111111111111", "positions_angstrom": [[9.438, 1.567, 7.352], [3.667, 6.087, 7.511], [10.252, 8.343, 5.731], [7.912, 2.169, 7.504], [0.241, 3.894, 8.633], [2.039, 8.175, 13.356], [1.087, 1.952, 10.861], [0.986, 3.529, 7.259], [6.335, 0.138, 7.266], [9.34, 8.99, 12.886], [4.889, 5.858, 16.336], [3.45, 8.221, 9.034], [4.907, 9.695, 5.374], [10.294, 7.99, 10.526], [9.073, 8.654, 8.23], [1.674, 4.139, 12.494], [2.158, 5.452, 11.639], [5.761, 3.909, 10.69], [3.01, 0.83, 12.19], [4.544, 1.135, 14.346], [3.388, 8.914, 13.892], [6.904, 7.623, 11.889], [5.159, 5.424, 10.707], [1.412, 9.139, 12.192], [10.378, 5.109, 9.688], [6.342, 1.71, 7.621], [2.511, 9.424, 8.444], [1.383, 8.343, 5.935], [7.776, 6.959, 13.087], [2.467, 2.821, 7.382], [5.47, 8.047, 7.315], [5.261, 2.635, 6.805], [5.348, 6.27, 9.329], [9.355, 0.16, 6.571], [1.267, 4.969, 6.585], [10.402, 2.577, 6.496], [9.43, 6.233, 8.971], [3.481, 10.419, 5.786], [10.253, 1.352, 8.746], [1.291, 5.69, 10.289], [5.771, 6.455, 11.781], [2.72, 5.62, 6.265], [2.538, 1.184, 10.69], [3.638, 5.163, 11.109], [6.062, 1.787, 9.191], [6.333, 9.118, 12.211], [10.519, 1.626, 14.947], [7.583, 8.795, 5.986], [6.082, 9.27, 6.451], [5.356, 2.324, 10.524], [6.021, 1.794, 14.619], [9.056, 7.676, 9.526], [2.229, 6.995, 5.501], [9.873, 10.424, 10.914], [9.071, 9.065, 6.642], [2.196, 9.582, 5.216], [6.236, 1.754, 16.275], [1.453, 8.596, 7.541], [3.56, 4.339, 5.598], [7.717, 7.779, 10.445], [3.37, 10.364, 7.426], [9.538, 4.665, 10.95], [4.518, 7.212, 8.323], [3.714, 2.834, 6.285], [0.883, 8.047, 14.513], [8.896, 2.138, 11.094], [3.608, 4.814, 16.317], [10.406, 9.091, 11.675], [3.735, 2.174, 10.196], [10.122, 1.443, 10.342], [2.19, 10.414, 9.696], [3.457, 1.497, 5.355], [0.326, 9.965, 21.56], [3.83, 2.191, 21.769], [3.876, 0.908, 17.584], [6.951, 3.76, 17.78], [5.792, 9.35, 16.16], [7.329, 0.718, 23.149], [2.289, 5.903, 19.271], [7.325, 9.964, 21.562], [9.933, 5.531, 14.042], [7.663, 6.486, 18.335], [5.72, 8.768, 19.799], [5.577, 7.125, 23.58], [7.035, 4.974, 19.435], [3.828, 0.717, 23.148], [7.294, 10.027, 19.525], [9.265, 7.81, 18.046], [9.141, 7.44, 14.404], [2.077, 8.556, 22.045], [9.078, 3.309, 22.065], [9.076, 4.683, 23.534], [2.078, 1.868, 23.584], [0.176, 4.976, 15.852], [5.577, 8.555, 22.045], [1.928, 7.617, 18.295], [5.336, 2.197, 18.074], [7.604, 10.437, 16.267], [8.856, 2.86, 17.622], [3.814, 4.723, 19.529], [5.985, 7.497, 17.223], [7.326, 5.975, 23.159], [3.826, 5.976, 23.159], [7.51, 8.974, 17.767], [9.076, 7.124, 23.58], [5.576, 9.93, 23.512], [3.644, 8.403, 17.507], [2.075, 4.683, 23.534], [5.578, 3.307, 22.066], [8.792, 4.008, 15.984], [7.204, 6.955, 15.75], [8.92, 8.782, 19.877], [0.327, 5.974, 23.158], [3.715, 3.854, 15.048], [3.825, 4.715, 21.58], [0.328, 0.718, 23.148], [0.528, 8.831, 17.533], [9.506, 1.38, 16.216], [2.218, 8.658, 19.876], [0.326, 4.716, 21.578], [5.577, 4.683, 23.533], [7.328, 4.717, 21.579], [5.299, 6.011, 19.06], [0.327, 2.194, 21.769], [9.08, 9.928, 23.513], [2.076, 7.124, 23.578], [2.239, 6.721, 12.661], [3.827, 7.439, 21.763], [0.326, 7.438, 21.761], [9.077, 8.554, 22.045], [2.156, 5.56, 16.462], [8.988, 3.793, 19.65], [2.079, 3.307, 22.065], [9.078, 1.867, 23.587], [7.327, 7.438, 21.762], [7.329, 2.193, 21.77], [2.11, 3.485, 19.965], [5.51, 3.497, 19.901], [0.521, 4.678, 19.466], [5.58, 1.868, 23.587], [2.078, 9.93, 23.513], [3.944, 3.828, 17.66], [9.815, 6.681, 16.349], [3.822, 9.964, 21.56], [8.983, 9.19, 15.594], [6.809, 4.822, 15.48], [2.696, 2.524, 13.721], [7.961, 0.43, 12.279], [0.727, 3.118, 14.845], [7.949, 1.012, 18.144], [3.935, 9.96, 19.321], [-0.007, 6.54, 18.948], [4.684, 10.282, 12.63], [9.915, 3.69, 12.684], [5.838, 1.351, 11.741], [9.707, 1.522, 13.559], [1.326, 0.634, 15.101], [3.777, 10.004, 15.822], [5.69, 0.878, 19.488], [6.428, 3.225, 14.067], [0.192, 3.805, 17.674], [0.402, 9.499, 15.729], [7.114, 0.604, 14.314]]}, "run_times": ["melt and quench of 2 cells with the learned potential PET-MAD, 64 runs (163 atoms): 2,088 to 6,359 s each on 4 vCPUs (AMD EPYC, Intel Xeon).", "r²SCAN relaxation, 127 runs (163 atoms): 118 to 863 s each on 16 vCPUs (AMD EPYC, Intel Xeon).", "HSE06 single point, 4 runs (163 atoms): 732 to 803 s each on 16 vCPUs (AMD EPYC, Intel Xeon)."]}